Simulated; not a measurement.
{"step": "MoOI2* → MoI2* + O*", "face": "tetragonal MoSi₂(110)", "about": "Part of a network of reactions for the thermal atomic layer deposition of MoSi2 on itself. The slab was cut from the crystal at rev-vdW-DF2's lattice (a = 3.215, c = 7.867 Å), and is 6.8 Å thick, with its lowest 50% of atoms held and Mo and Si outermost. In rev-vdW-DF2 its surface energy is 8% above that of the lowest face that was tried, (112), at chemical potentials midway between those of the film's equilibria with its two neighbouring solids. In rev-vdW-DF2's tests of this slab with Cl, CO and an adatom, a finer k-mesh than the energies' moved an energy of adsorption by up to 0.005 eV (0.2%), a wider cell (where the site was the same) by 0.007 eV (0.3%), and more held layers by 0.04 eV (2.1%), where the percentages are of those energies' mean size. The film is taken to be this form of the crystal, though it may grow in another, or be amorphous.", "method": "Plane-wave PAW DFT in our DFT code. rev-vdW-DF2 made the structures and vibrations, from starts that learned potentials proposed, and r²SCAN+rVV10, optB88-vdW and RPBE are single points on those structures. optB88-vdW is close kin to rev-vdW-DF2, so their agreement shows little, and RPBE has no dispersion, so it binds large fragments too weakly. A star marks what is adsorbed. Each fragment is alone in its cell on a clean face, where a film that grows is crowded and rough. Energies are electronic, with no zero-point energy unless they say so. The slab is Mo28Si56, with its lowest 42 atoms held, in a cell of 1.25 nm² by 22.5 Å, with a dipole correction. Its k-mesh is 2×2 shifted for structures and 3×3 for energies, which are extrapolated from a Gaussian smearing of 0.2 eV. Each energy had a search for lower electronic states. rev-vdW-DF2's also tested for a magnet, and the other methods have spin only where it found one. Wavenumbers are with the slab held still, so by the reduced mass the stretch of a bond to one of its atoms is too low, by up to about half where that atom is much the lighter. Reactants and products are each at their lowest found, and apart, from runs that aren't among those timed here. Atoms count as bonded within 1.22 times the sum of their covalent radii plus 0.1 Å, and hollows of different stacking aren't told apart.", "search": "The learned potential PET-MAD began 18 scans and 40 guesses with the bonds half made, and refined the lowest, which it also tried at 24 other places. Another learned potential climbed from 32 copies of the lowest tops. DFT tried 4 of the lowest paths, and a lower one may exist. Moves between sites and conformers are taken to be faster than the step. One calculator jumped between all these structures, which is the likely cause of any warning on its trajectory's energy.", "known_errors": ["Against 15 barriers of small molecules on Ru, Rh, Ir and NiAl, derived from measurements (three are those of functionals that match molecular beams, one of them RPBE), the mean absolute error was 0.41 eV (46% of the mean size) in rev-vdW-DF2, 0.50 (55%) in r²SCAN+rVV10, 0.35 (39%) in optB88-vdW and 0.16 (18%) in RPBE. On average rev-vdW-DF2 put the 7 from the gas 0.56 eV (77%) too low, the 5 splittings on the surface 0.29 eV (31%) too low and the 3 recombinations 0.28 eV (22%) too high. In rev-vdW-DF2, 29 differences between them of over 0.2 eV (0.87 on average) were 58% off, and 86% had the right sign. So rev-vdW-DF2 missed our pass mark (0.2 eV and 25%, with differences under 50% off and 85% right in sign). RPBE met it. Trends between faces are barely tested. No measured case had a halogen, a precursor or a large ligand, or was on Mo or a silicide.", "In all 26 whole reactions that were checked against tabulated enthalpies (of metal halides, carbonyls and RuO₄), all four methods put the way from the gaseous precursor to the film too far uphill, by a mean 1.6 to 1.9 eV a molecule (47% to 57% of the mean size). Their spread doesn't show this error, and how it's shared among the steps is unknown.", "A random 162 steps were searched again on PET-MAD alone, about three times as hard and from another seed. In rev-vdW-DF2 its top was over 0.1 eV lower (about 14% of a typical barrier) in 24, and that much higher in 11. Only 10 of the lower ones were converged saddles that lead to the products, and those were at most 0.5 eV lower.", "As a test of the program alone, VASP made r²SCAN+rVV10 single points on the same structures for 1099 steps of smaller fragments without spin. Its barriers differed from our DFT code's by a mean 0.004 eV (0.6% of their mean size), and by at most 0.03."], "outcome": "The top is a saddle that was converged on DFT's forces, with a negative curvature along its mode. DFT relaxations from its two sides gave the structures before and after it. Those could stop at 0.05 eV/Å, so either may be a shelf and no true minimum.", "top_above_the_reactants_eV": {"rev-vdW-DF2": 1.06, "r²SCAN+rVV10": 1.08, "optB88-vdW": 1.05, "RPBE": 0.93, "range": "0.15 eV, 15% of their mean size (0.03 eV without RPBE)"}, "reaction_energy_eV": {"rev-vdW-DF2": 0.46, "r²SCAN+rVV10": 0.43, "optB88-vdW": 0.48, "RPBE": 0.29, "range": "0.19 eV, 46% of their mean size (0.05 eV without RPBE)", "signs": "agree"}, "rates": {"about": "By transition-state theory, at kT/h over the highest in free energy of the top and the two sides, with no tunnelling, diffusion or count of equivalent paths. Where two fragments meet, a constant is per site, and is to be multiplied by both coverages. The adsorbate's atoms vibrate harmonically on a rigid slab, with imaginary modes and those under 50 cm⁻¹ raised to that, which understates the entropy of what is loosely bound.", "°C": [200, 300, 400], "forward": {"rev-vdW-DF2_zero_point_change_to_the_top_eV": -0.03, "rev-vdW-DF2_prefactor_over_the_top_at_300_°C_per_s": "1.3e+13", "log10_rate_constant_per_s": {"rev-vdW-DF2": [2.1, 4.0, 5.4], "r²SCAN+rVV10": [1.9, 3.9, 5.3], "optB88-vdW": [2.2, 4.2, 5.5], "RPBE": [3.5, 5.2, 6.4], "range": [1.6, 1.3, 1.1], "range_without_RPBE": [0.3, 0.3, 0.2]}}, "backward": {"rev-vdW-DF2_zero_point_change_to_the_top_eV": -0.01, "rev-vdW-DF2_prefactor_over_the_top_at_300_°C_per_s": "4.8e+12", "log10_rate_constant_per_s": {"rev-vdW-DF2": [6.4, 7.5, 8.3], "r²SCAN+rVV10": [5.8, 7.0, 7.9], "optB88-vdW": [6.6, 7.7, 8.5], "RPBE": [6.0, 7.2, 8.0], "range": [0.8, 0.7, 0.6], "range_without_RPBE": [0.8, 0.7, 0.6]}}}, "in_rev-vdW-DF2": {"apart": {"MoOI2*": "Mo to 2 Mo and 2 Si; I to 1 Mo (×2); O to 1 Mo and 1 Si", "MoI2*": "Mo to 2 Mo and 2 Si; I to 1 Mo (×2)", "O*": "O to 1 Mo and 2 Si"}, "along_the_path": {"before": {"eV_against_the_top_on_the_structures_mesh": -1.05, "parting_Mo1–O4_Å": 2.05, "bonded": "Mo to 2 Mo and 2 Si; I to 1 Mo (×2); O to 1 Mo and 1 Si"}, "top": {"eV_against_the_top_on_the_structures_mesh": 0.0, "parting_Mo1–O4_Å": 2.66, "bonded": "Mo to 2 Mo and 2 Si; I to 1 Mo (×2); O to 1 Mo and 1 Si"}, "after": {"eV_against_the_top_on_the_structures_mesh": -0.18, "parting_Mo1–O4_Å": 3.38, "bonded": "Mo to 2 Mo and 2 Si; I to 1 Mo (×2); O to 1 Mo and 1 Si"}}, "at_the_top": {"bonds_to_the_slab_Å": {"Mo1–Si(s)": [2.31, 2.4], "Mo1–Mo(s)": [2.82, 3.08], "I2–Mo(s)": [2.92], "I3–Mo(s)": [2.89], "O4–Si(s)": [1.7], "O4–Mo(s)": [2.16]}, "own_bonds_Å": {"Mo1–I2": 2.72, "Mo1–I3": 2.71}, "bader_charge_e": -1.75, "bader_charges_e": {"Mo1": 0.37, "I2": -0.38, "I3": -0.38, "O4": -1.37}, "work_function_eV": {"clean": 4.45, "with_it": 4.67}, "d_band_centre_of_the_bonded_atoms_when_clean_eV": -0.11, "largest_move_of_a_slab_atom_Å": 0.38, "wavenumbers_cm-1": "58i 34 38 52 80 93 124 168 205 226 309 568", "structure_Å": "Mo1 0.00 0.00 1.78; I2 1.59 -1.93 2.85; I3 -2.22 1.12 2.85; O4 2.32 1.24 1.39; Si(s) -1.37 -1.33 0.32; Si(s) 0.40 1.03 -0.25; Mo(s) 1.30 -1.72 -0.05; Mo(s) -2.12 1.33 -0.03; Si(s) 3.02 0.22 0.22; Mo(s) 2.20 2.84 -0.05"}}, "run_times": ["a search for a fragment's poses with the learned potential PET-MAD (88 atoms): 358 s on 16 vCPUs (AMD EPYC).", "a search for a step's saddles with the learned potential PET-MAD (88 atoms): 585 s on 16 vCPUs (AMD EPYC).", "rev-vdW-DF2 search for a saddle and its ends in our DFT code, with the learned potential PET-MAD choosing the steps, 2 runs (88 atoms): 890 to 1,440 s each on 16 vCPUs (Intel Xeon).", "rev-vdW-DF2 relaxation of a slab in our DFT code (84 atoms): 23 s on 16 vCPUs (AMD EPYC).", "rev-vdW-DF2 single point on a slab in our DFT code, with a search for lower electronic states, 3 runs (84 to 88 atoms): 35 to 364 s each on 16 vCPUs (AMD EPYC, Intel Xeon).", "r²SCAN+rVV10 single point on a slab in our DFT code, with a search for lower electronic states, 2 runs (84 to 88 atoms): 170 to 251 s each on 16 vCPUs (Intel Xeon).", "optB88-vdW single point on a slab in our DFT code, with a search for lower electronic states, 2 runs (84 to 88 atoms): 34 to 63 s each on 16 vCPUs (AMD EPYC, Intel Xeon).", "RPBE single point on a slab in our DFT code, with a search for lower electronic states, 2 runs (84 to 88 atoms): 42 to 101 s each on 16 vCPUs (AMD EPYC, Intel Xeon).", "searches for saddles and their ends with a learned potential, and not DFT (88 atoms): 18 s on one shared H100.", "rev-vdW-DF2 force constants of an adsorbate by finite differences in our DFT code (88 atoms): 254 s on 16 vCPUs (AMD EPYC)."]}